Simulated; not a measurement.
{"formula": "Li3CuO3", "space_group": "P4_2/mnm", "property": "Seebeck coefficient against doping and temperature", "of": {"carriers": "electrons"}, "method": {"name": "Boltzmann equation at a constant relaxation time, on r²SCAN's bands with spin–orbit coupling", "program": "The DFT code and BoltzTraP2 26.3.1", "known_error": "In our only tests with gaps over 1 eV in r²SCAN, on three oxides and TiCoSb, whose gaps reach 2.2 eV, it fell short of all 14 measured coefficients, typically by a third. Our checks add no k-points between the lines that a note describes, so a value can occasionally be off by several times what they show, above all where many bands cross near an edge, as in a supercell."}, "notes": ["Each mass is that of one parabolic band with as many electrons and the same conductivity or Seebeck coefficient. Those are of the electrons alone, and count the undoped crystal's own among them.", "The values without an axis are for grains of all orientations side by side.", "While one sign of carrier conducts, the coefficient depends on how the relaxation time changes with energy, and not on its length. The second set of values has scattering in proportion to the density of states, which in doped crystals missed measurements by more, nearly always falling short, and sometimes had the wrong sign.", "The highest power factor is sought among the dopings of 10¹⁷ to 10²¹ per cm³ that give the coefficient the carriers' own sign, and leave the Fermi level within 0.5 eV of the gap.", "Doping only moves the Fermi level in the static crystal's bands, which is crude at 10²¹ per cm³. Phonon drag and polarons are left out, and whether the crystal can be so doped or so heated isn't calculated.", "The remaining notes are on the crystal's structure and ground state.", "In our tests on oxides and fluorides of Cu or Ag that is beyond divalent, the gap in r²SCAN was typically 45 to 65% narrower than HSE06's, which may itself be too wide."], "structure": {"cell": {"a": 8.658, "c": 3.563}, "sites": [["Li", "4f", 0.167, 0.167, 0], ["Li", "8i", 0.1404, 0.603, 0], ["Cu", "4f", 0.3867, 0.3867, 0], ["O", "4g", 0.3985, 0.6015, 0], ["O", "8i", 0.1776, 0.3877, 0]], "relaxed_in": "r²SCAN", "starting_structure": "a calculated one from the Materials Project"}, "values": {"net_doping_per_cm3": [1e+18, 1e+19, 1e+20, 1e+21], "seebeck_coefficient_microvolt_per_K": {"300 K": [-626, -428, -237, -85], "600 K": [-723, -525, -328, -145], "900 K": [-764, -572, -375, -181]}, "seebeck_coefficient_with_scattering_by_density_of_states_microvolt_per_K": {"300 K": [-565, -368, -177, -23], "600 K": [-658, -460, -264, -80], "900 K": [-717, -521, -324, -134]}, "seebeck_coefficient_by_axis_microvolt_per_K": {"a": {"300 K": [-627, -430, -238, -87], "600 K": [-725, -527, -330, -147], "900 K": [-767, -575, -377, -183]}, "c": {"300 K": [-616, -418, -226, -67], "600 K": [-700, -502, -305, -116], "900 K": [-732, -546, -348, -152]}}, "conductivity_over_relaxation_time_1e18_per_ohm_m_s": {"300 K": [0.017, 0.17, 1.6, 12], "600 K": [0.011, 0.11, 1.0, 8.3], "900 K": [0.007, 0.069, 0.68, 5.8]}, "conductivity_over_relaxation_time_by_axis_1e18_per_ohm_m_s": {"a": {"300 K": [0.023, 0.23, 2.2, 17], "600 K": [0.015, 0.15, 1.4, 12], "900 K": [0.0098, 0.096, 0.94, 8.1]}, "c": {"300 K": [0.0048, 0.047, 0.45, 3.0], "600 K": [0.0027, 0.027, 0.26, 1.9], "900 K": [0.0016, 0.015, 0.15, 1.2]}}, "undoped_seebeck_coefficient_microvolt_per_K": {"900 K": -627}, "undoped_seebeck_coefficient_with_scattering_by_density_of_states_microvolt_per_K": {"900 K": -852}, "undoped_seebeck_coefficient_by_axis_microvolt_per_K": {"a": {"900 K": -653}, "c": {"900 K": -351}}, "undoped_conductivity_over_relaxation_time_1e18_per_ohm_m_s": {"900 K": 0.00099}, "undoped_conductivity_over_relaxation_time_by_axis_1e18_per_ohm_m_s": {"a": {"900 K": 0.0013}, "c": {"900 K": 0.00026}}, "undoped_carriers_of_each_sign_per_cm3": {"900 K": 1.2e+17}, "fermi_level_above_the_conduction_band_bottom_eV": {"300 K": [-0.12, -0.07, 0.0, 0.1], "600 K": [-0.32, -0.2, -0.08, 0.06], "900 K": [-0.55, -0.37, -0.19, 0.0]}, "conductivity_mass_in_electron_masses": {"300 K": [1.7, 1.7, 1.7, 2.3], "600 K": [2.6, 2.6, 2.7, 3.4], "900 K": [4.1, 4.1, 4.2, 4.9]}, "seebeck_mass_in_electron_masses": {"300 K": [2.8, 2.8, 2.8, 3.0], "600 K": [3.0, 3.0, 3.0, 2.9], "900 K": [2.9, 2.9, 2.8, 2.7]}, "highest_power_factor_over_relaxation_time_1e10_W_per_m_K2_s": {"300 K": 11, "600 K": 18, "900 K": 19}, "doping_at_that_power_factor_per_cm3": {"300 K": 3e+20, "600 K": 6e+20, "900 K": 9e+20}, "seebeck_coefficient_at_that_power_factor_microvolt_per_K": {"300 K": -147, "600 K": -179, "900 K": -194}, "gap_of_these_bands_eV": 1.59}, "ground_state": {"method": "r²SCAN", "program": "dft", "energy_above_hull_meV_per_atom": 0, "magnetic_order": "none"}, "notes_on_the_results": {"notes": ["The bands have a gap of 1.59 eV, against a gap of 1.59 eV without spin–orbit coupling.", "Within 0.3 eV of their bottom, the conduction bands have minima at A (one valley, shared by 2 bands). Valleys with a barrier of under 15 meV between them count as one. Where two bands cross, the interpolation can make the crossing look like a valley.", "The sums count the calculated bands' states within 1.2 eV of the band edges, with BoltzTraP2's limit on the Fermi function's argument (fd._FD_XMAX) set to 60. For the second set, our script finds the mean squared velocity at each energy in bins of 0.005 meV, on up to eight randomly shifted k-meshes.", "BoltzTraP2 interpolated the bands from 235 k-points that symmetry leaves distinct, and misses further points near the edges by about 1 meV. The crystal's lattice planes lie up to 8.7 Å apart, so each k-point near a band edge was put on a line of 12 across the zone, at right angles to those planes. As a check, the sums were repeated with lines of half as many, with other random shifts. That changes the given tables of Seebeck coefficients and conductivities by 3% or less, with a coefficient's size taken as at least 86 μV/K and at most 500.", "The undoped values hang on the gap, and the coefficient above all on the assumption that electrons and holes have the same relaxation time. At 300 and 600 K so few carriers cross the gap that they aren't given."]}, "run_times": {"this_property": ["r²SCAN+SOC single point with band energies, 2 runs (28 atoms, 32 k-points): 17 s (bands at 24 k-points) and 45 s (bands at 78 k-points) on 16 vCPUs (Intel Xeon).", "r²SCAN+SOC single point with band energies (28 atoms, 32 k-points, bands at 179 k-points): 43 s on 16 vCPUs (Intel Xeon).", "BoltzTraP2, band interpolation and Boltzmann transport, 2 runs (28 atoms, 24 bands): 23 s (103 irreducible k-points) and 24 s (235 irreducible k-points) on 4 vCPUs (Intel Xeon).", "BoltzTraP2, band interpolation and search for valleys (28 atoms, 24 bands, 62 irreducible k-points): 3 s on 4 vCPUs (AMD EPYC).", "Together these used 31 vCPU-minutes."]}}